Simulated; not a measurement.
{"formula": "BaAuGa", "space_group": "P-6m2", "property": "Bader charges", "method": {"name": "r²SCAN, with Bader's analysis of the density", "program": "our DFT code", "known_error": "In our tests on over 100 crystals, our DFT code's and VASP's mean charges of an element differed by 0.01 e in the median, and by about 0.3 e at most, in perchlorates, where our DFT code's match a calculation with all the electrons."}, "notes": ["A Bader charge is not an oxidation state: in a salt it's usually smaller, and in an alloy it also counts how the atoms share the space.", "Our own script averages the atoms' charges, and gives any maximum of the density on a bond between two like atoms of a non-metal or metalloid to those atoms.", "Electrons between the atoms, as in an electride, count as an atom's unless the density has a maximum there.", "The values leave out spin–orbit coupling."], "caution": "The crystal's structure or ground state is in some doubt; see the notes after the results.", "values": {"mean_charges_e": {"Ba": 1.28, "Au": -1.11, "Ga": -0.17}, "mean_basin_volumes_Å3": {"Ba": 27.8, "Au": 32.4, "Ga": 24.7}}, "structure": {"cell": {"a": 4.609, "c": 4.616}, "sites": [["Ba", "1a", 0, 0, 0], ["Au", "1d", "1/3", "2/3", 0.5], ["Ga", "1f", "2/3", "1/3", 0.5]], "relaxed_in": "r²SCAN", "starting_structure": "a calculated one from the Alexandria database"}, "ground_state": {"method": "r²SCAN", "program": "our DFT code", "energy_above_hull_meV_per_atom": 63, "magnetic_order": "antiferromagnetic"}, "notes_on_the_results": {"notes": ["The remaining notes are on the crystal's structure and ground state.", "The crystal lies 63 meV per atom above another structure of this formula, one from OQMD in space group P2_13.", "Only some starts reach its moments, and DFT often gives such a metal moments that the real one lacks, so this one's may not be real.", "In its magnetic order, a distortion strains the crystal by up to 0.2%, which is averaged out in the structure that is given."]}, "run_times": {"this_property": ["Our DFT code, r²SCAN single point with Bader charges (6 atoms, 2,048 k-points, spin-polarised): 83 s on 16 vCPUs (Intel Xeon)."]}}